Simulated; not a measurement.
{"formula": "BaSrMg2Bi4", "space_group": "I4mm", "property": "orbital make-up of the electronic states", "method": {"name": "r²SCAN+rVV10, with Löwdin's projections of the states", "program": "our DFT code", "known_error": "In our tests on 61 crystals, our DFT code and VASP agreed within 0.05 eV on a centre and 1 point on a share nine times in ten, but another choice of orbitals often changes a share by 10 to 60% of itself, and typically moves a centre by 0.1 eV, or by 0.3 for an early metal's d and 0.7 for a metal's p."}, "notes": ["Our DFT code projects the states on free atoms' orbitals, made orthogonal by Löwdin's method, and our own script averages over energy, so counts and shares are approximate.", "A shell's centre is the mean energy of the middle 80% of its filled states, over all its element's atoms, and its marks are the means around their 10% and 90% points. Its count includes its share of the bonds, so a formally empty shell has one too.", "Energies are from the Fermi level, and states are counted down to −17 eV. A shell may have gaps between its marks, so its centre is a mean and needn't be a level. Weight in a distant band can pull a mark far out, and the centre too.", "Densities of states are of both spins, and are converged to about 5%, except beside narrow peaks and in dips. Those at the Fermi level are averaged over about 0.1 eV, so beside a steep edge they take in its tail.", "The rest of the states lies in shells that aren't named, such as most elements' outer s, or in no orbital, as between the atoms. Most metals' empty p shells aren't projected on, so their neighbours' counts and shares take in part of that weight.", "The empty d shells of Ba and Sr are projected on for the shares, and not for the counts.", "The d shells of Ba and Sr are wide enough to take in part of the neighbours' states, so their weight at the Fermi level can be too high.", "These states are calculated without spin–orbit coupling, which would split Ba 5p and Bi 6p."], "caution": "The crystal's structure or ground state is in some doubt; see the notes after the results.", "structure": {"cell": {"a": 4.634, "c": 24.392}, "sites": [["Ba", "2a", 0, 0, 0], ["Sr", "2a", 0, 0, 0.2231], ["Mg", "4b", 0, 0.5, 0.3586], ["Bi", "2a", 0, 0, 0.4334], ["Bi", "2a", 0, 0, 0.7825], ["Bi", "4b", 0, 0.5, 0.1152]], "relaxed_in": "r²SCAN+rVV10", "starting_structure": "a calculated one from the Open Quantum Materials Database"}, "values": {"filled_shells": {"Ba 5p": {"electrons_per_atom": 6.0, "centre_eV": -13.85, "lower_mark_eV": -14.0, "upper_mark_eV": -13.4}, "Bi 6s": {"electrons_per_atom": 1.8, "centre_eV": -10.64, "lower_mark_eV": -11.5, "upper_mark_eV": -7.9}, "Bi 6p": {"electrons_per_atom": 4.3, "centre_eV": -2.12, "lower_mark_eV": -4.2, "upper_mark_eV": -0.8}}, "states_at_the_fermi_level_per_eV_per_atom": 0.19, "mean_states_per_eV_per_atom_in_ranges_from_the_fermi_level": {"−1.5 to 0 eV": 0.56, "−0.3 to 0 eV": 0.21, "0 to 0.3 eV": 0.092, "0 to 1.5 eV": 0.18}, "shares_at_the_fermi_level_percent": {"Bi 6p": 57, "Ba 5d": 23, "Sr 4d": 17, "Bi 6s": 1, "the rest": 2}, "states_at_the_fermi_level_per_eV_per_atom_of_its_element": {"Ba 5d": 0.35, "Sr 4d": 0.25, "Bi 6s": 0.004, "Bi 6p": 0.21}}, "ground_state": {"method": "r²SCAN+rVV10", "program": "our DFT code", "energy_above_hull_meV_per_atom": 12, "magnetic_order": "none"}, "notes_on_the_results": {"notes": ["Within 1.5 eV of the Fermi level the density of states, per eV and atom and averaged over about 0.1 eV, is highest (0.99) at −1.30 eV. It stays above half of that from −2.83 to −0.68 eV, which reaches beyond those 1.5 eV. Within 1.5 eV of the Fermi level it is lowest (0.076) at +0.10 eV.", "The remaining notes are on the crystal's structure and ground state.", "The ground state's bands, in r²SCAN+rVV10, touch or overlap only slightly, and that functional can close a real gap."]}, "run_times": {"this_property": ["Our DFT code, r²SCAN+rVV10 single point with density of states, 2 runs (8 atoms, 8×8×8 k-mesh, 15×15×15 k-mesh for the density of states): 66 to 74 s each on 16 vCPUs (AMD EPYC).", "Of these, the runs added for the analysis of the shells (methods run: r²SCAN+rVV10) used 18 vCPU-minutes.", "Of these, the runs added for the analysis of the Fermi level (methods run: r²SCAN+rVV10) used 20 vCPU-minutes.", "A calculation may also rest on runs that weren't added for it."]}}